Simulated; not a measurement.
{"formula": "NbSe2", "space_group": "R3m", "property": "dilute substitutional solute", "of": {"solute": "Si"}, "method": {"name": "r²SCAN+rVV10 supercell, relaxed in a fixed cell and corrected for its strain", "program": "dft", "known_error": "In pure non-magnetic metals, plain r²SCAN missed 22 measured heats of solution by 0.13 eV on average and up to 0.5, 32 changes of volume by 0.6 Å³ and up to 3.8, with transition metals' the worst, and 18 bindings with a vacancy by 0.07 eV and up to 0.2, and all three heats at saturation were 0.3 to 0.7 eV too high; no compound was checked; no magnet was checked in this functional."}, "notes": ["One atom of Si took the place of one of Nb or Se in a ferromagnetic supercell of 48 atoms that repeats every 10.3 Å, and the atoms were relaxed in the fixed cell. Each of three unlike sites was calculated.", "An element's sites are numbered in the order in which the structure lists them.", "The remaining notes are on the crystal's structure and ground state.", "r²SCAN+rVV10 can give a metal moments that are too large, or that the real one lacks, and can choose the wrong order."], "caution": "Some of these results are doubtful; see the notes after them.", "structure": {"cell": {"a": 3.473, "c": 19.38}, "sites": [["Nb", "3a", 0, 0, 0], ["Se", "3a", 0, 0, 0.2474], ["Se", "3a", 0, 0, 0.4196]], "relaxed_in": "r²SCAN+rVV10", "starting_structure": "a measured one from the Crystallography Open Database"}, "values": {"replaces": "Nb", "heat_of_solution_from_its_element_eV": 0.77, "chemical_potential_of_the_replaced_atom_for_that_heat_from_its_element_eV": -2.66, "heat_of_solution_at_saturation_eV": 1.92, "change_of_volume_Å3_per_solute_atom": -0.5}, "ground_state": {"method": "r²SCAN+rVV10", "program": "dft", "energy_above_hull_meV_per_atom": 0, "magnetic_order": "ferromagnetic", "kind_of_order_is_decided_in_this_method": false}, "notes_on_the_results": {"notes": ["Its heat of solution on Nb is 0.77 eV, counted from Si (space group Fd-3m). That is for the growth of the host that favours the solute most, with a chemical potential, counted from the element at 0 K, of −2.66 eV for Nb, in equilibrium with solid NbSe₃ from the Materials Project. The heat would be 2.03 eV on Se1 and 2.07 eV on Se2, in the growth that favours each. So those differences needn't be site preferences. The Si prefers the site of Nb to that of Se1 by 1.79 eV where the host is grown poorest in Nb, and the site of Nb to that of Se1 by 0.20 eV where it is poorest in Se. At saturation the heat on Nb is 1.92 eV, with chemical potentials, counted from the elements at 0 K, of −1.15 eV for Si and −2.66 eV for Nb, in equilibrium with solid SiSe₂ (structure by analogy). That heat depends on how stable solid SiSe₂ really is, for which only a predicted structure was used. The higher the heat at saturation, the less dissolves.", "With the Si on Nb, relaxing moves the nearest atoms: 6 Se by between 0.30 Å inwards and 0.31 Å outwards. The Si ends 0.59 Å off the site, and as nearest neighbours has 5 Se at 2.38 to 2.53 Å. By the cell's stress and the host's bulk modulus, each atom of Si would shrink the crystal by 0.5 Å³, or 2% of a mean atom's volume. The Si has next to no moment. It changes the crystal's net moment by −5.48 μB.", "On Se1 the Si would change the volume by +4.6 Å³, ends 0.57 Å off the site, and has 1 Se at 2.46 Å and 3 Nb at 2.52 Å. On Se2 it would change the volume by +5.0 Å³, ends 0.60 Å off the site, and has 1 Se at 2.46 Å and 3 Nb at 2.52 Å.", "No site between the atoms was calculated. Each cell was relaxed again after the Si had been pushed 0.3 Å off its place, so that no symmetry could hold it. That lowered the cell's energy by 0.27 eV for the lone Si on Nb, and the results above are for that form. A lower form may still have been missed. Zero-point motion and the entropy of vibrations are left out.", "The remaining notes are on the crystal's structure and ground state.", "The magnetic order is undecided, since the lowest states are too close to rank with confidence.", "The gap depends on the order: in r²SCAN+rVV10 and on the same k-points, another state, with opposed spins and no net moment, has a gap of 0.26 eV."]}, "run_times": {"this_property": ["Choice of a supercell: 4 s on 16 vCPUs (AMD EPYC).", "r²SCAN+rVV10 single point (3 atoms, 2,800 k-points, spin-polarised): 36 s on 16 vCPUs (AMD EPYC).", "r²SCAN+rVV10 single point, 6 runs (spin-polarised): from 47 s (3 atoms, 2,800 k-points) to 12 min (48 atoms, 175 k-points) on 16 vCPUs (AMD EPYC), summing to 22 min.", "r²SCAN+rVV10 relaxation in a fixed cell, 10 runs (48 atoms, 3×3×3 k-mesh, spin-polarised): from 74 s (4 steps) to 4.5 min (7 steps) on 16 vCPUs (AMD EPYC), summing to 26 min.", "Together these used 13 vCPU-hours.", "Its runs, timed or not, include those on the perfect crystal, but not any shared ones behind its elements' energies and its competing phases."]}}